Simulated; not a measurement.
{"formula": "Li2Ba2NpS5", "space_group": "C2/m", "property": "band gap", "method": {"name": "HSE06, without phonons or spin–orbit coupling", "program": "dft", "known_error": "We have no test on such magnets, and in our tests on four magnetic dioxides of actinides HSE06 missed the measured gap by 0.3 eV on average."}, "notes": ["Whether the gap is direct is judged in the zone of the magnetic cell, which is twice as large as the crystal's primitive cell and folds its bands.", "Spin–orbit coupling, which is left out, splits a partly filled f shell, and may change this gap markedly.", "The remaining notes are on the crystal's structure and ground state.", "A partly filled 5f shell has several states in r²SCAN, and a calculation can end in one that is up to 0.1 eV per atom above the lowest, with another gap and another ranking of the magnetic orders.", "The ground state's moments on neptunium are the spins alone, without the orbital moments that spin–orbit coupling brings. The real moments on neptunium, and their order, may be quite different, or they may vanish.", "r²SCAN puts the filled 5f levels of neptunium too high and the empty ones too low, so the real gap may be much wider than r²SCAN's.", "r²SCAN can choose the wrong magnetic order, or give one to a crystal that really has none."], "structure": {"cell": {"a": 13.719, "b": 4.169, "c": 9.755, "beta": 118.32}, "sites": [["Li", "4i", 0.4287, 0, 0.6754], ["Ba", "4i", 0.1715, 0, 0.7167], ["Np", "2a", 0, 0, 0], ["S", "2d", 0, 0.5, 0.5], ["S", "4i", 0.1538, 0, 0.2954], ["S", "4i", 0.3952, 0, 0.0648]], "relaxed_in": "r²SCAN", "starting_structure": "a guess, made by putting other elements into another crystal's structure, and relaxing or resizing it with learned potentials"}, "values": {"band_gap_eV": 2.66, "gap_type": "indirect", "least_direct_gap_eV": 2.73, "band_gap_with_spin_orbit_eV": null}, "ground_state": {"method": "r²SCAN", "program": "dft", "energy_above_hull_meV_per_atom": 0, "band_gap_eV": 1.44, "band_gap_with_spin_orbit_eV": 1.27, "magnetic_order": "antiferromagnetic"}, "notes_on_the_results": {"notes": ["HSE06 with spin–orbit coupling isn't set up here for magnets. The change that the coupling makes in r²SCAN would leave a gap of 2.48 eV, but what it does to this partly filled shell there needn't hold in HSE06."]}, "run_times": {"this_property": ["HSE06 single point with band energies, 2 runs (20 atoms, 18 k-points, bands at 7 k-points, spin-polarised): 11 to 23 min each on 16 vCPUs.", "PBEsol+U single point, 2 runs (20 atoms, 8 k-points, spin-polarised): 25 s to 4.4 min each on 4 vCPUs (Intel Xeon).", "PBEsol+U search for the lowest filling of the orbitals (20 atoms, 8 k-points, spin-polarised, light settings): 5.7 min on 4 vCPUs (Intel Xeon).", "Together these used 9.7 vCPU-hours."]}}